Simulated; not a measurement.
{"material": "amorphous SiO₂/largely crystalline HfO₂ with an oxide layer of 75% P and 25% Nd", "family": "dipole layers between amorphous silica and largely crystalline hafnia", "design": {"dopant": "P", "codopant": "Nd", "share": 25}, "added_cations_1e14_per_cm2": {"Nd": 1.81, "P": 5.44}, "method": "Learned potentials made this structure. NEP89 quenched the two films, and PET-MAD relaxed them, and then, with every mass set to 25 u, melted the middle of the stack at 5000 K, held it at 3200 K for 4.5 ps, cooled it to 1400 K in 9 ps and then to 100 K, and relaxed it. r²SCAN in our DFT code at 500 eV (PAW, Γ point, dipole correction) then relaxed it for up to 12 steps, towards 0.12 eV/Å. Atoms tagged 0 stayed where the potentials put them, and those tagged 2 moved as one body. The undoped stacks' and crystalline oxides' values were calculated beforehand in our DFT code, with the same PAW files. A threshold shift is the vacuum step of a blank, which is the same stack with a layer of HfO₂, less this stack's. The learned potential is poor for open 4f shells, so it melted La in place of Nd, and only the DFT relaxation tells the two apart. There Nd is trivalent, with its 4f electrons held in the core, so their levels are left out of the gap. In trials with P alone, no chain of bonds joined the silica to the hafnia in 3 of 16 cells. The shift of such a cell is that of two separate faces with the oxide between them, and not of a bonded gate stack.", "check_against_measurements": "This method missed its check: for six elements, differences between mean shifts were 0.32 V off, where 0.25 was allowed and predicting no change gives 0.44. That supports a large change's direction, and not its size. The other quantities are unchecked. No measured shift was compared for Nd. No measured shift was compared for P.", "limits": "There is no silicon channel, gate metal or fixed charge, and the layer was put at the interface by hand. The potentials have no explicit long-range electrostatics. PET-MAD's energies favour large dipoles more than r²SCAN's do, so it probably exaggerates differences between layers. The slab's free faces can set its gap. The melt's height is fixed by an assumed volume for each oxide, which the added thickness mostly repeats.", "note": "This is one small glass. Its step scatters from glass to glass by 0.6 to 1.2 V, depending on the layer, so only the mean of many is a prediction. A state's shares are as our DFT code divides it among the atoms, and another division would give other shares.", "caution": "Some of these results are doubtful; see the notes after them.", "zero_of_the_shifts": "The blank only adds HfO₂ to HfO₂, which should shift nothing, yet its vacuum step lies 0.26 ± 0.05 V from that of the stack with no layer, for an unknown cause. So the zero of these shifts is unsure by about that much, and those from the blank were mostly more negative than the measured ones.", "threshold_shift_of_all_cells_V": {"mean": -0.706, "standard_error": 0.099, "cells": 126, "mean_from_the_stack_with_no_layer": -0.432}, "r2SCAN": {"vacuum_step_hafnia_less_silica_eV": -0.886, "slab_gap_eV": 3.778, "highest_filled_state_shares": {"O": 0.95, "Si": 0.0, "Hf": 0.01, "P": 0.04, "Nd": 0.0}, "lowest_empty_state_shares": {"O": 0.39, "Si": 0.0, "Hf": 0.61, "P": 0.0, "Nd": 0.0}, "threshold_shift_V": -1.042, "largest_force_left_eV_per_angstrom": 0.089, "dopants": {"Nd": {"effective_coordination_number": 6.05, "oxygen_bond_angstrom": 2.408, "share_of_its_oxygens_on_Si": 0.0, "share_of_its_oxygens_on_Hf": 0.69}, "P": {"effective_coordination_number": 3.85, "oxygen_bond_angstrom": 1.536, "share_of_its_oxygens_on_Si": 0.09, "share_of_its_oxygens_on_Hf": 0.64}}, "Si_O_Si_bridges": 47, "oxygens_on_one_Si": 2, "O_O_bonds": 0}, "structure_from_the_learned_potentials": {"cell_angstrom": [10.5, 10.5, 30.0], "elements": "O O O O Si O O Si Si Si O O Si O O O O Si Si O O O O O Si Si O Si O O O O O Si Si Si O Si Si Si Si O O O O O O Si O O O O O O O O O O Si Si Si O O Si O O Si O O O Si O O O O O Hf O O Hf O O O O Hf O O O O O O O Hf O Hf O Hf O O Hf O O Hf Hf Hf Hf O Hf Hf O O Hf O O Hf O O O O O O Hf Hf O Hf O O O O O Hf Hf Hf O O Hf O Hf O O Hf O O O O O O O P P O P O Nd O O O O P O O O O P Nd O O O O P", "tags": "10110100000110001001000101100101011111111000110110010101111011101001000121111222212212211111221112221112111221121212212121112112121222221221122211111111111111111111111111", "positions_angstrom": [[2.659, 7.021, 9.878], [8.428, 9.501, 7.37], [1.209, 2.349, 9.62], [1.085, 6.074, 12.896], [6.46, 1.243, 5.893], [7.037, 3.753, 11.429], [7.334, 5.438, 5.61], [0.918, 10.482, 6.408], [5.293, 10.36, 8.138], [8.407, 6.592, 6.069], [3.147, 2.494, 5.976], [9.453, 1.838, 15.37], [6.667, 7.869, 10.92], [2.041, 4.934, 5.947], [6.105, 4.55, 7.86], [6.341, 0.931, 7.486], [5.208, 10.391, 9.734], [0.314, 2.493, 8.22], [7.405, 8.448, 8.065], [1.865, 9.702, 10.154], [0.814, 1.424, 7.13], [8.409, 8.034, 5.238], [5.873, 8.886, 7.677], [4.548, 5.115, 10.126], [0.693, 5.272, 6.814], [5.331, 10.356, 11.356], [5.665, 1.376, 11.867], [3.574, 0.929, 6.022], [9.287, 2.164, 8.613], [5.368, 2.777, 9.645], [3.861, 0.274, 7.497], [3.887, 9.961, 11.935], [2.281, 0.068, 5.51], [0.567, 9.384, 9.216], [2.369, 7.043, 13.086], [0.392, 4.951, 11.957], [5.201, 7.55, 10.319], [1.13, 6.625, 9.549], [9.074, 1.237, 9.926], [7.707, 5.028, 12.186], [2.298, 9.899, 11.713], [7.872, 6.982, 7.561], [10.147, 10.115, 5.459], [5.003, 0.852, 5.223], [6.422, 9.216, 11.819], [0.145, 7.892, 9.678], [0.218, 3.897, 7.479], [6.416, 2.37, 10.816], [1.673, 0.894, 12.002], [9.927, 5.966, 6.043], [1.153, 6.205, 8.042], [7.234, 6.511, 11.663], [7.592, 0.254, 5.233], [1.923, 8.581, 12.688], [3.555, 4.084, 7.987], [7.51, 1.329, 10.215], [3.622, 6.547, 12.187], [6.678, 5.89, 16.007], [0.886, 2.119, 11.245], [6.264, 4.364, 6.228], [3.997, 6.541, 10.615], [9.811, 10.326, 9.617], [0.59, 5.401, 10.421], [4.898, 4.13, 8.901], [9.791, 1.82, 11.258], [6.743, 2.852, 5.779], [3.355, 4.049, 6.361], [1.104, 3.497, 12.074], [0.94, 9.397, 7.612], [4.732, 4.597, 5.673], [8.635, 9.6, 5.76], [7.582, 8.346, 9.676], [4.569, 9.628, 22.961], [4.68, 9.749, 19.913], [5.896, 8.57, 15.112], [5.035, 2.716, 18.15], [9.595, 4.317, 19.224], [7.338, 0.882, 24.721], [2.04, 9.626, 22.755], [0.798, 2.629, 24.343], [7.338, 7.884, 24.733], [7.864, 4.282, 18.235], [7.338, 4.377, 24.727], [4.895, 4.382, 24.77], [2.036, 9.628, 17.232], [4.894, 7.876, 24.772], [4.574, 2.631, 22.956], [9.101, 8.883, 20.413], [8.325, 0.677, 21.115], [5.744, 4.434, 20.027], [3.247, 4.243, 21.221], [3.572, 6.033, 19.244], [6.043, 2.629, 24.35], [9.816, 9.628, 22.964], [6.008, 4.56, 17.762], [6.25, 6.511, 18.553], [4.519, 2.823, 20.218], [4.896, 0.881, 24.772], [7.289, 6.137, 22.772], [6.042, 9.628, 24.353], [1.184, 7.771, 16.592], [3.23, 7.889, 21.129], [9.746, 0.496, 19.71], [0.793, 6.129, 24.346], [1.439, 2.627, 20.787], [2.422, 9.821, 20.447], [3.377, 0.55, 17.845], [3.455, 7.879, 23.241], [6.038, 6.13, 24.353], [0.765, 4.623, 20.45], [0.948, 10.047, 18.944], [8.702, 7.88, 23.254], [1.031, 0.801, 16.441], [7.288, 9.63, 22.768], [7.018, 5.847, 20.591], [4.572, 6.131, 22.953], [10.15, 4.383, 24.774], [9.37, 6.881, 16.074], [2.091, 7.882, 24.719], [2.814, 8.568, 18.738], [9.818, 6.132, 22.96], [2.225, 6.009, 20.621], [6.697, 9.937, 20.705], [3.282, 1.145, 21.094], [3.458, 4.38, 23.238], [2.661, 2.82, 19.234], [5.877, 1.334, 20.171], [2.045, 2.631, 22.755], [6.253, 7.805, 20.756], [2.091, 4.376, 24.712], [4.61, 7.734, 19.285], [3.46, 0.879, 23.238], [8.706, 4.381, 23.253], [10.151, 0.88, 24.772], [9.821, 2.633, 22.96], [0.796, 9.626, 24.345], [8.478, 4.489, 21.031], [8.708, 0.88, 23.25], [2.091, 0.877, 24.709], [10.095, 2.487, 19.815], [5.348, 0.52, 18.272], [2.042, 6.135, 22.759], [10.149, 7.877, 24.777], [7.293, 2.635, 22.766], [0.804, 0.684, 21.031], [2.708, 4.114, 14.882], [6.161, 3.587, 15.769], [0.655, 7.457, 20.291], [10.494, 6.971, 17.066], [6.317, 4.846, 14.953], [7.098, 9.882, 18.743], [4.943, 9.4, 15.936], [2.94, 6.652, 14.618], [7.408, 7.973, 16.937], [0.229, 2.969, 17.307], [9.81, 8.06, 18.175], [3.456, 9.395, 15.618], [8.861, 6.497, 19.747], [3.569, 5.309, 15.15], [7.291, 4.858, 13.776], [4.022, 5.314, 16.607], [5.533, 0.312, 16.192], [0.255, 5.725, 17.892], [10.157, 1.654, 16.641], [2.615, 2.713, 16.952], [9.301, 4.911, 12.221], [5.093, 8.78, 17.429], [9.36, 0.871, 17.736], [4.935, 5.224, 14.268], [9.782, 7.72, 19.728]]}, "structure_after_r2SCAN": {"cell_angstrom": [10.5, 10.5, 30.0], "elements": "O O O O Si O O Si Si Si O O Si O O O O Si Si O O O O O Si Si O Si O O O O O Si Si Si O Si Si Si Si O O O O O O Si O O O O O O O O O O Si Si Si O O Si O O Si O O O Si O O O O O Hf O O Hf O O O O Hf O O O O O O O Hf O Hf O Hf O O Hf O O Hf Hf Hf Hf O Hf Hf O O Hf O O Hf O O O O O O Hf Hf O Hf O O O O O Hf Hf Hf O O Hf O Hf O O Hf O O O O O O O P P O P O Nd O O O O P O O O O P Nd O O O O P", "tags": "10110100000110001001000101100101011111111000110110010101111011101001000121111222212212211111221112221112111221121212212121112112121222221221122211111111111111111111111111", "positions_angstrom": [[2.688, 7.159, 9.717], [8.428, 9.501, 7.37], [1.202, 2.449, 9.62], [0.945, 6.253, 12.92], [6.46, 1.243, 5.893], [6.961, 3.822, 11.559], [7.334, 5.438, 5.61], [0.918, 10.482, 6.408], [5.293, 10.36, 8.138], [8.407, 6.592, 6.069], [3.147, 2.494, 5.976], [9.192, 2.998, 15.202], [6.638, 7.938, 10.899], [2.041, 4.934, 5.947], [6.105, 4.55, 7.86], [6.341, 0.931, 7.486], [5.231, 10.437, 9.731], [0.314, 2.493, 8.22], [7.405, 8.448, 8.065], [1.845, 9.888, 10.067], [0.814, 1.424, 7.13], [8.409, 8.034, 5.238], [5.873, 8.886, 7.677], [4.517, 5.182, 10.078], [0.693, 5.272, 6.814], [5.313, 10.402, 11.357], [5.636, 1.409, 11.902], [3.574, 0.929, 6.022], [9.287, 2.164, 8.613], [5.364, 2.822, 9.704], [3.861, 0.274, 7.497], [3.849, 10.004, 11.878], [2.281, 0.068, 5.51], [0.54, 9.452, 9.206], [2.203, 7.275, 12.947], [0.348, 5.081, 11.972], [5.169, 7.625, 10.312], [1.152, 6.707, 9.518], [9.061, 1.283, 9.952], [7.666, 5.142, 12.206], [2.267, 10.066, 11.625], [7.872, 6.982, 7.561], [10.147, 10.115, 5.459], [5.003, 0.852, 5.223], [6.404, 9.268, 11.819], [0.158, 7.959, 9.682], [0.218, 3.897, 7.479], [6.398, 2.436, 10.897], [1.716, 1.062, 11.971], [9.927, 5.966, 6.043], [1.153, 6.205, 8.042], [7.204, 6.575, 11.588], [7.592, 0.254, 5.233], [1.744, 8.773, 12.513], [3.555, 4.084, 7.987], [7.51, 1.429, 10.278], [3.413, 6.643, 12.066], [6.591, 6.674, 15.832], [0.879, 2.257, 11.244], [6.264, 4.364, 6.228], [3.952, 6.617, 10.539], [9.763, 10.356, 9.628], [0.667, 5.509, 10.45], [4.898, 4.13, 8.901], [9.804, 1.88, 11.261], [6.743, 2.852, 5.779], [3.355, 4.049, 6.361], [1.052, 3.623, 12.104], [0.94, 9.397, 7.612], [4.732, 4.597, 5.673], [8.635, 9.6, 5.76], [7.575, 8.4, 9.669], [4.281, 10.693, 22.77], [4.382, 10.772, 19.694], [5.604, 9.496, 14.954], [4.712, 3.665, 18.045], [9.359, 5.352, 18.961], [7.05, 1.947, 24.529], [1.752, 10.691, 22.564], [0.51, 3.694, 24.152], [7.05, 8.949, 24.541], [7.589, 5.252, 18.124], [7.05, 5.442, 24.536], [4.607, 5.447, 24.578], [1.724, 10.643, 17.028], [4.606, 8.941, 24.581], [4.286, 3.696, 22.765], [8.811, 9.887, 20.22], [8.049, 1.7, 20.912], [5.465, 5.431, 19.88], [2.956, 5.301, 21.033], [3.28, 7.066, 19.047], [5.755, 3.694, 24.158], [9.528, 10.693, 22.772], [5.716, 5.486, 17.692], [5.957, 7.491, 18.352], [4.229, 3.806, 20.101], [4.608, 1.946, 24.581], [7.001, 7.202, 22.58], [5.754, 10.693, 24.162], [0.854, 8.84, 16.324], [2.925, 8.949, 20.923], [9.469, 1.563, 19.514], [0.505, 7.194, 24.154], [1.13, 3.696, 20.62], [2.147, 10.868, 20.228], [3.087, 1.544, 17.636], [3.167, 8.944, 23.049], [5.75, 7.195, 24.162], [0.494, 5.688, 20.197], [0.648, 11.076, 18.735], [8.414, 8.945, 23.063], [0.738, 1.889, 16.285], [7.0, 10.695, 22.576], [6.759, 6.863, 20.407], [4.284, 7.196, 22.762], [9.862, 5.448, 24.583], [9.024, 8.042, 15.777], [1.803, 8.947, 24.528], [2.516, 9.599, 18.517], [9.53, 7.197, 22.768], [1.937, 7.065, 20.43], [6.428, 10.947, 20.505], [3.014, 2.182, 20.928], [3.17, 5.445, 23.046], [2.365, 3.833, 19.099], [5.597, 2.318, 20.01], [1.757, 3.696, 22.564], [5.962, 8.826, 20.55], [1.803, 5.441, 24.521], [4.319, 8.751, 19.09], [3.172, 1.944, 23.047], [8.418, 5.446, 23.061], [9.863, 1.945, 24.581], [9.533, 3.698, 22.769], [0.508, 10.691, 24.153], [8.227, 5.576, 20.864], [8.42, 1.945, 23.058], [1.803, 1.942, 24.517], [9.791, 3.543, 19.667], [5.07, 1.522, 18.083], [1.754, 7.2, 22.568], [9.861, 8.942, 24.585], [7.005, 3.7, 22.574], [0.537, 1.734, 20.819], [2.741, 4.684, 14.768], [6.051, 4.325, 15.846], [0.354, 8.47, 19.988], [10.137, 8.072, 16.78], [6.285, 5.49, 14.93], [6.808, 10.86, 18.529], [4.654, 10.351, 15.761], [2.843, 7.199, 14.475], [7.043, 8.864, 16.752], [-0.033, 4.059, 17.18], [9.452, 9.134, 17.918], [3.171, 10.347, 15.432], [8.554, 7.528, 19.462], [3.55, 5.914, 15.017], [7.273, 5.241, 13.796], [3.904, 6.055, 16.487], [5.238, 1.261, 16.003], [-0.123, 6.802, 17.569], [9.875, 2.763, 16.477], [2.331, 3.618, 16.872], [9.251, 4.995, 12.148], [4.804, 9.728, 17.242], [9.056, 1.988, 17.55], [4.919, 5.842, 14.171], [9.471, 8.753, 19.47]]}, "notes_on_the_results": {"known_limit": "Where our DFT code holds a lanthanide's 4f shell in the core, it uses pslibrary's PAW files with an added f projector. That projector was set by agreement with VASP, so a repeat in VASP isn't wholly independent. "}, "run_times": ["melt and quench of 2 cells with the learned potential PET-MAD, 64 runs (170 atoms): 2,519 to 5,143 s each on 4 vCPUs (AMD EPYC, Intel Xeon).", "r²SCAN relaxation in our DFT code, 127 runs (170 atoms): 147 to 1,183 s each on 16 vCPUs (AMD EPYC, Intel Xeon).", "HSE06 single point in our DFT code, 4 runs (170 atoms): 701 to 963 s each on 16 vCPUs (Intel Xeon).", "r²SCAN relaxation in our DFT code (170 atoms): 905 s on 16 vCPUs (Intel Xeon)."]}